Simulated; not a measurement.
{"formula": "Sn2SeS3", "space_group": "Pm", "property": "one free layer's structure and bands, and the energy to peel it off the crystal", "method": {"name": "r²SCAN+rVV10, with HSE06 for the gap that is marked so", "program": "dft", "known_error": "In our tests its exfoliation energies lay within the wide scatter of measurements for three crystals and 35% under the one measurement for a fourth, the gaps of 11 monolayers were on average a fifth narrower than tunnelling spectra give on a substrate (which itself narrows them), and the ionisation energies of three dichalcogenides were within 0.15 eV of the usual values on a substrate, so that with the narrow gaps their affinities came out 0.4 to 0.6 eV too large, while wide-gap BN's ionisation energy was 1.5 eV too small. Those tests were all without HSE06."}, "notes": ["X lies along the layer's a, and Y along its b.", "The layer is polar, so its ionisation energies and affinities are for its lower face and then its upper one, by the heights in its structure.", "The layer's other figures leave out spin–orbit coupling.", "The shortest contact between the crystal's layers is Se–S.", "The layer was relaxed with about 14 Å of vacuum between its images, keeping its symmetry, and wasn't tested for distortions or unstable vibrations. Its cell is converged to about 0.3% by its stress, with any steps made between relaxations in fixed cells.", "The space group and the ground state are the bulk crystal's, as are the sizes of the errors in the later notes, though their warnings about the method hold for the layer too.", "The remaining notes are on the crystal's structure and ground state.", "The gap in r²SCAN+rVV10 is typically 20 to 30% too narrow, by our tests."], "caution": "Some of these results are doubtful; see the notes after them.", "structure": {"free_layer": {"layer_group_in_its_standard_setting": "pm11", "cell": {"a": 3.697, "b": 6.396, "gamma": 90.0}, "columns": ["element", "x", "y", "height_Å"], "atoms": [["Sn", 0.0, 0.0834, 0.077], ["Sn", 0.5, 0.5864, 0.079], ["Se", 0.0, 0.4185, -1.537], ["S", 0.5, 0.9175, -1.37], ["S", 0.5, 0.2521, 1.529], ["S", 0.0, 0.7513, 1.537]], "relaxed_in": "r²SCAN+rVV10"}, "bulk_crystal": {"cell": {"a": 6.049, "b": 3.703, "c": 6.408, "beta": 89.96}, "sites": [["Sn", "1a", 0, 0, 0], ["Sn", "1b", 0.003, 0.5, 0.4965], ["Se", "1a", 0.7362, 0, 0.664], ["S", "1a", 0.2435, 0, 0.3305], ["S", "1b", 0.2413, 0.5, 0.8322], ["S", "1b", 0.7616, 0.5, 0.1664]], "relaxed_in": "r²SCAN+rVV10", "starting_structure": "a calculated one from the Open Quantum Materials Database"}}, "values": {"exfoliation_energy_meV_per_Å2": 16.2, "exfoliation_energy_meV_per_atom": 64, "layer_band_gap_eV": 1.44, "layer_gap_is_direct": null, "layer_least_direct_gap_eV": 1.52, "layer_least_direct_gap_at": "Γ", "layer_band_gap_hse06_eV": 1.89, "layer_band_gap_with_spin_orbit_eV": 1.44, "layer_ionisation_energy_eV": [6.59, 6.77], "layer_electron_affinity_eV": [5.15, 5.33], "layer_step_in_vacuum_level_eV": 0.18, "layer_magnetic_order": "none", "layer_thickness_between_outermost_nuclei_Å": 3.07, "layer_strain_when_freed_percent": -0.2, "layer_spacing_in_the_crystal_Å": 6.05, "shortest_contact_between_layers_Å": 3.67}, "ground_state": {"method": "r²SCAN+rVV10", "program": "dft", "energy_above_hull_meV_per_atom": 6, "magnetic_order": "none"}, "notes_on_the_results": {"notes": ["The layer's gap comes out indirect, with its valence top at a point 0.5 of the way from Γ to Y and its conduction bottom at S, but by under 0.1 eV, too little for the method to settle.", "In HSE06, by the DFT code, at the same positions and without spin–orbit coupling or a dipole correction, the layer's gap is 1.89 eV, direct or nearly so. The crystal's gap in HSE06 is 1.77 eV.", "In the DFT code's r²SCAN+rVV10, with no dipole correction, the layer's gap is 1.44 eV with spin–orbit coupling and 1.44 eV without."]}, "run_times": {"this_property": ["r²SCAN+rVV10 single point, 12 runs (6 atoms): from 12 s to 15 s (both of those: 120 k-points) on 4 vCPUs (AMD EPYC), summing to 2.7 min.", "r²SCAN+rVV10 relaxation in a fixed cell, 4 runs (6 atoms, 24 k-points, cell with vacuum): from 20 s (4 steps) to 23 s (5 steps) on 4 vCPUs (AMD EPYC), summing to 84 s.", "r²SCAN+rVV10 single point with band energies, 2 runs (6 atoms, 24 k-points, bands at 69 k-points, cell with vacuum): 14 to 15 s each on 16 vCPUs (AMD EPYC).", "r²SCAN+rVV10 single point with band energies, 2 runs (6 atoms, 24 k-points, bands at 53 k-points, cell with vacuum): 30 to 32 s each on 4 vCPUs (AMD EPYC).", "HSE06 single point with band energies (6 atoms, 70 k-points, bands at 6 k-points): 37 s on 32 vCPUs (AMD EPYC).", "HSE06 single point with band energies (6 atoms, 108 k-points, bands at 8 k-points): 30 s on 16 vCPUs (AMD EPYC).", "r²SCAN+rVV10+SOC single point with band energies (6 atoms, 16 k-points, bands at 13 k-points, cell with vacuum): 16 s on 16 vCPUs (AMD EPYC).", "Together these used 60 vCPU-minutes."]}}